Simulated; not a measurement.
{"formula": "Ta2MnAl3", "space_group": "R-3m", "property": "magnetic moments under pressure", "method": {"name": "r²SCAN, from cells of slightly less and more volume with the shape and atoms relaxed, at 0 K", "program": "dft", "known_error": "In our tests of r²SCAN on three strongly magnetic metals, the net moment's fall with pressure was within 12% of the measured one in two of them, but three times too small in YFe₂, and in 29 crystals whose d ln m/d ln V was 1 or more, another meta-GGA found no magnetic order in half, and typically differed by a factor of two in the rest."}, "notes": ["The values leave out spin–orbit coupling.", "The remaining notes are on the crystal's structure and ground state.", "r²SCAN can give a metal moments that are too large, or that the real one lacks, and can choose the wrong order."], "caution": "The crystal's structure or ground state is in some doubt; see the notes after the results.", "structure": {"cell": {"a": 5.083, "c": 12.246}, "sites": [["Ta", "6c", 0, 0, 0.3752], ["Mn", "3a", 0, 0, 0], ["Al", "9d", 0.5, 0, 0.5]], "relaxed_in": "r²SCAN", "starting_structure": "a calculated one from the Alexandria database"}, "values": {"log_moment_slope_with_log_volume": 1.24, "hydrostatic_bulk_modulus_GPa": 161}, "ground_state": {"method": "r²SCAN", "program": "dft", "energy_above_hull_meV_per_atom": 0, "magnetic_order": "antiferromagnetic"}, "notes_on_the_results": {"notes": ["With 2% less and more volume (steps of 0.02 in ln V), and the shape and atoms relaxed, in the same magnetic order, the pressure changes by +3.35 and −3.09 GPa, which is a bulk modulus of 161 GPa. Each 1% of volume changes a by 0.34% and c by 0.32%.", "The integral of the spin density's size, which is 0.62 μB per atom, changes by −2.55% when squeezed and by +2.41% when stretched, so d ln m/d ln V is 1.24.", "The remaining notes are on the crystal's structure and ground state.", "In its magnetic order, a distortion shifts atoms by up to 0.01 Å, which is averaged out in the structure that is given."]}, "run_times": {"this_property": ["r²SCAN relaxation in a fixed cell, 7 runs (24 atoms, 240 k-points, spin-polarised): from 37 s (1 step) to 90 s (4 steps) on 16 vCPUs (AMD EPYC), summing to 7.2 min."]}}